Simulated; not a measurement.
{"formula": "TmNi2Al3", "space_group": "P6/mmm", "property": "optical response and colour of a metal", "method": {"name": "r²SCAN", "program": "our DFT code", "known_error": "In our tests on 21 metals, its reflectance near 633 nm missed the measured one by 4 percentage points in the median, but by 19 to 28 in copper, TiN and AuAl₂, and in an earlier test by 38 in VN."}, "notes": ["The spectrum is that of independent particles, without local fields or spin–orbit coupling. The free electrons' damping isn't calculated, but taken as 0.1 eV. The transitions between bands are smeared by 0.1 eV, and their lifetimes, which would smooth peaks and dips, are left out.", "A reflectance is a flat surface's at normal incidence, and the colour is that of its mirror reflection in daylight. They and ε are means over polarisations. The film is free-standing and has that mean ε, and the sunlight is AM1.5G. The sphere is far smaller than the wavelength, and a value for a range is a mean over photon energy. The dip is the lowest clear local minimum from 390 to 750 nm, and its place is only rough.", "The 4f electrons of Tm are held in the core, so every transition from or to them is missing.", "The lowest plasmon is taken as the first energy at which ε₁ rises through zero with an ε₂ under 2, or under 5 if that zero is sharp. The strongest peak of energy loss can lie far higher. Over 8 eV ε₁ often grazes zero, so the plasmon can be many eV wide, and another zero could have counted. Its energy hasn't been tested against measurement.", "The remaining notes are on the crystal's structure and ground state.", "Tm is calculated as trivalent, with its 4f electrons held in the core, so their moment and levels are left out. Its PAW file is pslibrary's, regenerated with an added f projector that was set by agreement with VASP."], "structure": {"cell": {"a": 8.892, "c": 4.037}, "sites": [["Tm", "1a", 0, 0, 0], ["Tm", "2d", "1/3", "2/3", 0.5], ["Ni", "6l", 0.1807, 0.3614, 0], ["Al", "3f", 0.5, 0, 0], ["Al", "6k", 0.2981, 0, 0.5]], "relaxed_in": "r²SCAN", "starting_structure": "a calculated one from the Materials Project"}, "values": {"unscreened_plasma_energy_of_free_electrons_eV": 4.17, "least_unscreened_plasma_energy_over_polarisations_eV": 3.75, "polarisation_of_plasmon_and_onset": "along c", "lowest_plasmon_eV": 15.89, "interband_onset_eV": null, "reflectance_percent": {"450 nm": 41, "550 nm": 49, "633 nm": 46, "650 nm": 47}, "permittivity_at_633_nm": {"ε1": -0.43, "ε2": 12}, "dip_in_reflectance": {"wavelength_nm": 440, "reflectance_percent": 41}, "interband_ε2": {"0.5 eV": 85, "0.75 eV": 59, "1 eV": 36, "1.25 eV": 22, "1.5 eV": 13, "2 eV": 12, "3 eV": 12, "5 eV": 8.4}, "plasmonic_quality_−ε1/ε2_at_633_nm": 0.04, "colour_CIELAB": {"L*": 75, "a*": -6, "b*": 6, "C*": 8}, "sunlight_absorbed_by_an_opaque_piece_percent": 39, "daylight_through_a_10_nm_film_percent": 32, "width_of_hyperbolic_range_eV": 0.0, "absorption_of_a_small_sphere_in_water_um2_per_um3": {"400 to 700 nm": 20, "700 to 1350 nm": 6.3}, "mean_interband_ε2_from_800_to_2500_nm": 40}, "ground_state": {"method": "r²SCAN", "program": "our DFT code", "energy_above_hull_meV_per_atom": 0, "magnetic_order_without_4f_moments": "none"}, "notes_on_the_results": {"notes": ["The free electrons' plasma energy is 4.17 eV (3.7 across c and 4.9 along c). The plasmon is given for light polarised along c, where the crystal conducts best. That polarisation's ε₁ first rises through zero at 2.00 eV, but with an ε₂ of 9.5 that is too damped to count as a plasmon. The lowest zero that is sharp, or has little loss, is the plasmon at 15.89 eV.", "Up to 8 eV, the mean ε₂ of the transitions between bands has local peaks of 15 at 2.3 eV and 14 at 3.4 eV. For light polarised along c, the ε₂ of the transitions between bands is already over 1 at 0.3 eV, the lowest energy that is looked at, so no onset is given. A clear window, in which it stays under 1 just above the plasmon, is looked for only where the plasmon lies under 5 eV.", "At 633 nm, depending on the polarisation, it reflects 46% across c and 44% along c, a contrast of 2 points.", "Between 0.5 and 5 eV, a small sphere of it in water absorbs with its most prominent peak at 2.64 eV, where its cross-section for each volume is 26 μm² per μm³ and ε is −1.2 + 10i for the polarisation that absorbs most. By 5 eV that cross-section has risen further, to 62. The sphere's plasmon needs ε₁ near −3.5 and a small ε₂.", "From 2.07 eV to 2.41 eV, ε₁ is negative for one polarisation and positive for another, and that is the widest of several such stretches. But to count as hyperbolic it has to be larger in size than ε₂ in both, and no such range is 0.05 eV wide. Within that stretch it comes nearest at 2.27 eV, where ε is −0.81 + 15i across c and 0.73 + 14i along c."]}, "run_times": {"this_property": ["Our DFT code, r²SCAN single point with independent-particle optics (18 atoms, 275 k-points, 129 empty bands): 33 min on 4 vCPUs (AMD EPYC)."]}}